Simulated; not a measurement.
{"formula": "Cs2SrPu2O7", "space_group": "Aem2", "property": "electric field gradients and quadrupole couplings", "method": {"name": "r²SCAN+U (U = 1 eV on Pu)", "program": "dft", "known_error": "In our tests on 74 crystals, none a known magnet or with a U, 83 quadrupole couplings lay typically 10% from the measured ones, but small ones can be far off, and in four salts with nearly degenerate d orbitals Fe's Mössbauer splittings were mostly 1.6 to 3 times too large."}, "notes": ["The gradients are for atoms at rest. Vzz is the tensor's principal value of largest size. A coupling is the size of eQVzz/h, for the isotope's tabulated quadrupole moment Q (Stone, IAEA, INDC(NDS)-0833, 2021). A site's number counts its element's sites in the structure's order.", "Spin–orbit coupling is left out, which can move the gradients at and beside Pu. In our tests it moved some heavy elements' by next to nothing, and Bi's in Bi₂Se₃ by over half.", "The gradients are those of the magnetic state, whose order, uneven filling of the orbitals or slight distortion can give a site a gradient or an asymmetry that the structure's symmetry forbids. Where it makes a site's atoms differ, the largest is given. An NQR line leaves out the hyperfine field of that order, which would split it.", "The remaining notes are on the crystal's structure and ground state.", "With spin–orbit coupling a gap in r²SCAN+U is usually too narrow, so it needn't be nearer the real one than the gap without.", "r²SCAN+U can choose the wrong magnetic order, or give one to a crystal that really has none."], "caution": "Some of these results are doubtful; see the notes after them.", "values": {"sites": {"Cs": {"Vzz_1e21_V_per_m2": 4.5, "asymmetry": 0.91, "isotope": "133Cs", "quadrupole_coupling_size_MHz": 0.373, "highest_NQR_line_MHz": 0.073}, "Sr": {"Vzz_1e21_V_per_m2": 5.18, "asymmetry": 0.26, "isotope": "87Sr", "quadrupole_coupling_size_MHz": 38.2, "highest_NQR_line_MHz": 6.33}, "Pu": {"Vzz_1e21_V_per_m2": null}, "O1": {"Vzz_1e21_V_per_m2": 5.19, "asymmetry": 0.05, "Vzz_axis": "along b (towards a neighbouring Pu)", "isotope": "17O", "quadrupole_coupling_size_MHz": 3.22, "highest_NQR_line_MHz": 0.964}, "O2": {"Vzz_1e21_V_per_m2": 3.0, "asymmetry": 0.85, "Vzz_axis": "towards a neighbouring Pu", "isotope": "17O", "quadrupole_coupling_size_MHz": 1.86, "highest_NQR_line_MHz": 0.503}, "O3": {"Vzz_1e21_V_per_m2": 3.61, "asymmetry": 0.19, "Vzz_axis": "towards a neighbouring Pu", "isotope": "17O", "quadrupole_coupling_size_MHz": 2.24, "highest_NQR_line_MHz": 0.666}, "O4": {"Vzz_1e21_V_per_m2": 2.54, "asymmetry": 0.13, "Vzz_axis": "towards a neighbouring Pu", "isotope": "17O", "quadrupole_coupling_size_MHz": 1.57, "highest_NQR_line_MHz": 0.471}}}, "structure": {"cell": {"a": 6.07, "b": 23.788, "c": 6.104}, "sites": [["Cs", "8d", 0.2426, 0.0571, 0], ["Sr", "4c", 0.2546, 0.25, 0.0314], ["Pu", "8d", 0.2477, 0.1614, 0.5021], ["O", "4c", 0.1853, 0.25, 0.4852], ["O", "8d", 0.041, 0.1604, 0.2087], ["O", "8d", 0.2752, 0.0787, 0.5047], ["O", "8d", 0.4726, 0.1792, 0.7797]], "relaxed_in": "r²SCAN+U (U = 1 eV on Pu)", "starting_structure": "a calculated one from the Alexandria database"}, "ground_state": {"method": "r²SCAN+U", "program": "dft", "energy_above_hull_meV_per_atom": 21, "magnetic_order": "antiferromagnetic"}, "notes_on_the_results": {"notes": ["In 10²¹ V/m², Vzz comes out as +12.7 (asymmetry 0.21) at Pu. That isn't given as a value, since the f shell may be partly filled, and this calculation can't be relied on for which of its orbitals are filled.", "By Löwdin's projections, O1's p orbital along the axis of Vzz holds 1.47 electrons, and the two across it 1.65 each on average; O2's p orbital along the axis of Vzz holds 1.52 electrons, and the two across it 1.64 each on average; O3's p orbital along the axis of Vzz holds 1.49 electrons, and the two across it 1.62 each on average. These counts move charge from anions to cations, so they compare only between sites with like neighbours, and to about 0.03 electron. In our tests an imbalance of under 0.2 electron followed the gradient poorly.", "Where the asymmetry is near 1, Vzz's sign and axis say little.", "The remaining notes are on the crystal's structure and ground state.", "The crystal's relaxation began in space group I4/mmm with 12 atoms in the primitive cell, and didn't keep that symmetry.", "The ground state's moments on plutonium are the spins alone, without the orbital moments that spin–orbit coupling brings. The real moments on plutonium, and their order, may be quite different, or they may vanish.", "The electrons with a U may settle in several states, and this is the lowest that a search found in this cell. An order of f orbitals can distort a crystal far more here than it really does."]}, "run_times": {"this_property": ["r²SCAN+U single point with electric field gradients (48 atoms, 48 k-points, spin-polarised): 13 min on 16 vCPUs (Intel Xeon).", "r²SCAN+U single point (48 atoms, 48 k-points, spin-polarised): 4.4 min on 16 vCPUs (AMD EPYC).", "Together these used 4.6 vCPU-hours."]}}